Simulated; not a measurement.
{"guest": "Ti", "face": "CoAl(110)", "about": "Ti in place of Co, from the face inwards. That bears on whether it gathers at the face of a growing film of CoAl, or is buried in it. The face was cut from the crystal with a = 2.84 Å, with Al and Co outermost. It's the face that NiAl and RhAl have lowest in rev-vdW-DF2, and its surface energy is 5% above that of CoAl's own lowest, (210), at the middle of the film's range of chemical potentials. In r²SCAN+rVV10 a thinner clean slab has a lower magnetic state, which isn't used.", "method": "Plane-wave PAW DFT in VASP 6.6.1, with its usual datasets at 450 eV. rev-vdW-DF2 made the structures, from the proposals of the learned potential PET-MAD. RPBE, BEEF-vdW and r²SCAN+rVV10 are single points on those, with all lengths scaled to each one's own lattice. The face is an ideal one, in a small cell with no other defect, and energies are electronic unless they say otherwise. The slab is Al36Co36, 10.1 Å thick with its lowest 24 atoms held, in a cell of 0.68 nm² by 23.5 Å. Its k-mesh is 3×3 for structures and 4×4 shifted for energies, which are extrapolated from a Gaussian smearing of 0.2 eV, and have a dipole correction. The slab's runs have no spin, and each state was tested for a magnet from one start in rev-vdW-DF2. Against rev-vdW-DF2's, lengths are +1.3% in RPBE, +0.7% in BEEF-vdW, -0.7% in r²SCAN+rVV10. The guest is counted from solid Ti, and the atom that it replaces from ferromagnetic solid Co, which needn't be in equilibrium with this compound.", "search": "One Co atom was replaced in each of 3 of its planes. At each site, PET-MAD relaxed 32 starts up to 1.5 Å off the site, and DFT the lowest one or two that stayed within 2.4 Å of it and left the other atoms on theirs. Any structure in which whole planes of the film had slid was set aside, even if lower, since these values are for the unfaulted film. The guest may be lower between the atoms, on top of the face, or where a neighbour has filled the site, none of which is sought here, and nor is any barrier.", "known_errors": ["Our check against measurements, mostly quoted ones, had only lone atoms in pure metals, with no halogen and only two on a lattice site. It added the interstitials' zero-point energies. For the deepest H's energy against the enthalpy of solution in the bulk, in 14 cases (H), rev-vdW-DF2 was off by a mean 0.11 eV (24% of their mean size), and by 21% in the changes between them, which met our mark. The first figure is 42% in RPBE, 52% in BEEF-vdW and 23% in r²SCAN+rVV10. For the face's state against the deepest, beside the enthalpy of segregation, in 15 cases (C, S, Si and H), rev-vdW-DF2 was off by a mean 0.29 eV (23% of their mean size), and by 56% in the changes between them, which missed our mark. The first figure is 25% in RPBE, 25% in BEEF-vdW and 30% in r²SCAN+rVV10. Those on a lattice site were off by 0.70 eV (50%) and 0.75 eV (79%), against measurements that we had marked beforehand as weak.", "In random samples, the differences between a case's states and tops moved by a mean 0.01 eV (1% of their mean size) and at most 0.10 eV, in 174 cases, with two more k-points each way in rev-vdW-DF2. Lone atoms' formation energies then moved by a mean 0.01 eV (1% of their mean size) and at most 0.14 eV, in 171 cases. The Bader charges' grid wasn't tested.", "Our DFT code, a second code with its own datasets, differed on the energies between states and tops by a mean 0.02 eV (1% of their mean size) and at most 0.14 eV, in 122 cases, and in r²SCAN+rVV10 by a mean 0.02 eV (1% of their mean size) and at most 0.15 eV, in 122 cases. It didn't repeat the formation energies.", "On lattice sites, a larger slab moved those differences in rev-vdW-DF2 by a mean 0.11 eV (13% of their mean size) and at most 0.53 eV, in 18 cases, and the formation energies by a mean 0.09 eV (5% of their mean size) and at most 0.59 eV, in 20 cases.", "Between the atoms, a larger slab moved those differences in rev-vdW-DF2 by a mean 0.08 eV (4% of their mean size) and at most 0.37 eV, in 9 cases, and the formation energies by a mean 0.05 eV (4% of their mean size) and at most 0.20 eV, in 9 cases.", "With three times the starts, on the same potential, 1 of 119 states and 1 of 15 tops were new or over 0.05 eV lower."], "sites": [{"site_under_the_outermost_atoms_Å": 0.2, "the_guest_lies": "in the site", "formation_energy_eV": {"rev-vdW-DF2": 0.54, "RPBE": 0.52, "BEEF-vdW": 0.59, "r²SCAN+rVV10": 0.35, "range": "0.24 eV, 48% of their mean size", "signs": "agree"}, "energy_over_that_at_4.1_Å_eV": {"rev-vdW-DF2": -1.11, "RPBE": -1.02, "BEEF-vdW": -1.05, "r²SCAN+rVV10": -1.46, "range": "0.44 eV, 38% of their mean size", "signs": "agree"}, "in_rev-vdW-DF2": {"move_off_the_site_Å": 0.38, "height_over_the_clean_face's_outermost_atoms_Å": 0.18, "nearest_neighbours_Å": {"Al": [2.61, 2.61, 2.66, 2.66, 2.72, 2.72], "Co": [2.71, 2.71, 3.01, 3.01]}, "bader_charge_e": 0.87, "largest_move_of_a_film_atom_Å": 0.2, "it_and_its_neighbours_Å": "Ti 0.00 0.00 0.18; Al -1.48 -2.15 0.02; Al 1.48 2.15 0.02; Al 2.56 -0.71 0.02; Al -2.56 0.71 0.02; Co 0.92 -2.53 -0.18; Co -0.92 2.53 -0.18; Al 0.48 -1.34 -2.15; Al -0.48 1.34 -2.15; Co -1.86 -0.66 -2.09; Co 1.86 0.66 -2.09"}}, {"site_under_the_outermost_atoms_Å": 2.1, "the_guest_lies": "in the site", "formation_energy_eV": {"rev-vdW-DF2": 0.41, "RPBE": 0.47, "BEEF-vdW": 0.53, "r²SCAN+rVV10": 0.44, "range": "0.12 eV, 26% of their mean size", "signs": "agree"}, "energy_over_that_at_4.1_Å_eV": {"rev-vdW-DF2": -1.24, "RPBE": -1.07, "BEEF-vdW": -1.11, "r²SCAN+rVV10": -1.36, "range": "0.29 eV, 24% of their mean size", "signs": "agree"}, "in_rev-vdW-DF2": {"move_off_the_site_Å": 0.46, "height_over_the_clean_face's_outermost_atoms_Å": -1.68, "nearest_neighbours_Å": {"Co": [2.36, 2.36, 2.82, 2.82], "Al": [2.6, 2.6, 2.62, 2.62, 2.67, 2.67, 2.81, 2.81]}, "bader_charge_e": 0.92, "largest_move_of_a_film_atom_Å": 0.49, "it_and_its_neighbours_Å": "Ti 0.00 0.00 -1.68; Co -1.75 -0.62 -0.22; Co 1.75 0.63 -0.23; Al -1.47 -2.10 -2.15; Al 1.47 2.10 -2.15; Al 2.48 -0.70 -2.14; Al -2.48 0.71 -2.14; Al -0.54 1.50 0.45; Al 0.54 -1.50 0.46; Al 0.47 -1.33 -4.11; Al -0.47 1.33 -4.11; Co 0.94 -2.62 -2.10; Co -0.94 2.63 -2.10"}}, {"site_under_the_outermost_atoms_Å": 4.1, "the_guest_lies": "in the site", "formation_energy_eV": {"rev-vdW-DF2": 1.65, "RPBE": 1.54, "BEEF-vdW": 1.64, "r²SCAN+rVV10": 1.81, "range": "0.27 eV, 16% of their mean size", "signs": "agree"}, "in_rev-vdW-DF2": {"move_off_the_site_Å": 0.15, "height_over_the_clean_face's_outermost_atoms_Å": -3.99, "nearest_neighbours_Å": {"Al": [2.57, 2.57, 2.58, 2.58, 2.59, 2.59, 2.64, 2.64], "Co": [2.64, 2.64, 2.79, 2.79, 2.89, 2.89]}, "bader_charge_e": 0.88, "largest_move_of_a_film_atom_Å": 0.24, "it_and_its_neighbours_Å": "Ti 0.00 0.00 -3.99; Al -1.46 -2.11 -4.11; Al 1.46 2.11 -4.11; Al 0.51 -1.44 -1.91; Al -0.51 1.44 -1.91; Al -2.48 0.71 -4.11; Al 2.48 -0.71 -4.11; Co -1.82 -0.64 -2.19; Co 1.82 0.64 -2.18; Al 0.49 -1.38 -6.19; Al -0.49 1.38 -6.19; Co 0.93 -2.63 -4.09; Co -0.93 2.63 -4.09; Co -1.87 -0.66 -6.10; Co 1.87 0.66 -6.10"}}], "run_times": ["rev-vdW-DF2 single points on a crystal at several volumes in VASP, 3 runs (2 atoms): 338 to 539 s each on 16 vCPUs (AMD EPYC).", "RPBE single points on a crystal at several volumes in VASP, 3 runs (2 atoms): 24 to 76 s each on 16 vCPUs (AMD EPYC).", "BEEF-vdW single points on a crystal at several volumes in VASP, 3 runs (2 atoms): 388 to 542 s each on 16 vCPUs (AMD EPYC).", "r²SCAN+rVV10 single points on a crystal at several volumes in VASP, 3 runs (2 atoms): 83 to 214 s each on 16 vCPUs (AMD EPYC).", "a search with the learned potential PET-MAD, 4 runs (72 atoms): 64 to 68 s each on 16 vCPUs (AMD EPYC).", "rev-vdW-DF2 relaxation of a slab in VASP, with the learned potential PET-MAD choosing the steps, 5 runs (72 atoms): 583 to 1,056 s each on 16 vCPUs (AMD EPYC).", "rev-vdW-DF2 single point on a slab in VASP, with Bader's charges by critic2, 4 runs (72 atoms): 590 to 859 s each on 16 vCPUs (AMD EPYC, Intel Xeon).", "RPBE, BEEF-vdW and r²SCAN+rVV10 single points on a slab in VASP, 4 runs (72 atoms): 2,654 to 5,021 s each on 16 vCPUs (AMD EPYC, Intel Xeon).", "rev-vdW-DF2 test for spin in VASP, 4 runs (72 atoms): 4,044 to 11,065 s each on 16 vCPUs (AMD EPYC, Intel Xeon)."]}